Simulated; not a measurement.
{"formula": "Ba2GaGeN", "space_group": "P2_1/m", "property": "self-trapping of a carrier as a small polaron", "of": {"carrier": "hole"}, "method": {"name": "r²SCAN+rVV10 supercell at one k-point, searched from several distortions in PBEsol, with the carrier's self-interaction avoided by taking its energy from an orbital of the distorted, neutral cell and its forces from a run with a twentieth of it", "program": "VASP 6.6.1, with our DFT code for the permittivities", "known_error": "In 34 cases in oxides and halides, of which only three were free holes, it agreed with measurement on whether a carrier traps itself."}, "notes": ["A starting distortion around a single atom was calculated for Ge, N and Ga, and for no other element.", "Only a few of the crystal's bonds and sites were distorted, so a trap elsewhere isn't ruled out."], "caution": "The crystal's structure or ground state is in some doubt; see the notes after the results.", "values": {"trapping_energy_eV": 0.0}, "structure": {"cell": {"a": 7.246, "b": 4.184, "c": 9.265, "beta": 108.86}, "sites": [["Ba", "2e", 0.1887, 0.25, 0.3819], ["Ba", "2e", 0.2033, 0.25, 0.9609], ["Ga", "2e", 0.5398, 0.25, 0.754], ["Ge", "2e", 0.6575, 0.25, 0.297], ["N", "2e", 0.8146, 0.25, 0.8281]], "relaxed_in": "r²SCAN+rVV10", "starting_structure": "a measured one from the Crystallography Open Database"}, "ground_state": {"method": "r²SCAN+rVV10", "program": "our DFT code", "energy_above_hull_meV_per_atom": 0, "magnetic_order": "none"}, "notes_on_the_results": {"notes": ["The supercell has 50 atoms, and its images lie 10.6 Å apart. In that cell, at one mean-value k-point, away from Γ, VASP relaxed three starting distortions with PBEsol, in which none bound the hole, and then the likeliest of them with r²SCAN+rVV10. In r²SCAN+rVV10, at that k-point, the undistorted cell's highest filled orbital is 45% on Ge, 23% on Ga, 21% on N and 11% on Ba, counting only what lies within spheres about the atoms.", "No self-trapped hole was found. From the likeliest starting structure it spread too far to count as localised in both functionals, even when the forces that it exerts on the atoms were artificially increased. So the trapping energy is given as 0. A large polaron, wider than the cell, isn't ruled out.", "The remaining notes are on the crystal's structure and ground state.", "In r²SCAN+rVV10, a gap as narrow as this crystal's is often half the real one, or less."]}, "run_times": {"this_property": ["Our DFT code, r²SCAN single point, 2 runs (10 atoms): 8 s (36 k-points) and 14 s (144 k-points) on 4 vCPUs (AMD EPYC).", "Our DFT code, r²SCAN single point with band energies (10 atoms, 96 k-points, bands at 160 k-points): 14 s on 16 vCPUs (AMD EPYC).", "Our DFT code, r²SCAN single point with band energies, 2 runs (10 atoms, 96 k-points): 13 s (bands at 15 k-points) and 14 s (bands at 22 k-points) on 4 vCPUs (AMD EPYC).", "Our DFT code, r²SCAN DFPT permittivity and Born charges with their ground state (10 atoms, 36 k-points): 2.1 min on 16 vCPUs (AMD EPYC).", "Our DFT code, r²SCAN DFPT Γ-point phonons with their ground state (10 atoms, 36 k-points): 7.4 min on 16 vCPUs (AMD EPYC).", "pydefect, finite-size charge corrections: 3 s on 4 vCPUs (AMD EPYC)."]}}